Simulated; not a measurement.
{"formula": "ZrPdZn2", "space_group": "Cmcm", "property": "optical response and colour of a metal", "method": {"name": "r²SCAN", "program": "dft", "known_error": "In our tests on 21 metals, its reflectance near 633 nm missed the measured one by 4 percentage points in the median, but by 19 to 28 in copper, TiN and AuAl₂, and in an earlier test by 38 in VN."}, "notes": ["The spectrum is that of independent particles, without local fields or spin–orbit coupling. The free electrons' damping isn't calculated, but taken as 0.1 eV. The transitions between bands are smeared by 0.1 eV, and their lifetimes, which would smooth peaks and dips, are left out.", "A reflectance is a flat surface's at normal incidence, and the colour is that of its mirror reflection in daylight. They and ε are means over polarisations. The film is free-standing and has that mean ε, and the sunlight is AM1.5G. The sphere is far smaller than the wavelength, and a value for a range is a mean over photon energy. The dip is the lowest clear local minimum from 390 to 750 nm, and its place is only rough.", "The lowest plasmon is taken as the first energy at which ε₁ rises through zero with an ε₂ under 2, or under 5 if that zero is sharp. The strongest peak of energy loss can lie far higher. Over 8 eV ε₁ often grazes zero, so the plasmon can be many eV wide, and another zero could have counted. Its energy hasn't been tested against measurement."], "structure": {"cell": {"a": 4.309, "b": 9.379, "c": 6.499}, "sites": [["Zr", "4c", 0, 0.0843, 0.25], ["Pd", "4c", 0, 0.7939, 0.25], ["Zn", "8f", 0, 0.3746, 0.0559]], "relaxed_in": "r²SCAN", "starting_structure": "a guess, made by putting other elements into a known structure and scaling its cell"}, "values": {"unscreened_plasma_energy_of_free_electrons_eV": 3.9, "least_unscreened_plasma_energy_over_polarisations_eV": 3.71, "polarisation_of_plasmon_and_onset": "none, as they are those of the mean ε", "lowest_plasmon_eV": 13.83, "interband_onset_eV": null, "reflectance_percent": {"450 nm": 54, "550 nm": 57, "633 nm": 53, "650 nm": 53}, "permittivity_at_633_nm": {"ε1": -1.1, "ε2": 20}, "dip_in_reflectance": {"wavelength_nm": 650, "reflectance_percent": 53}, "interband_ε2": {"0.5 eV": 78, "0.75 eV": 47, "1 eV": 38, "1.25 eV": 29, "1.5 eV": 23, "2 eV": 20, "3 eV": 12, "5 eV": 8.1}, "plasmonic_quality_−ε1/ε2_at_633_nm": 0.05, "colour_CIELAB": {"L*": 79, "a*": -2, "b*": 3, "C*": 3}, "sunlight_absorbed_by_an_opaque_piece_percent": 39, "daylight_through_a_10_nm_film_percent": 24, "width_of_hyperbolic_range_eV": 0.0, "absorption_of_a_small_sphere_in_water_um2_per_um3": {"400 to 700 nm": 17, "700 to 1350 nm": 5.7}, "mean_interband_ε2_from_800_to_2500_nm": 39}, "ground_state": {"method": "r²SCAN", "program": "dft", "energy_above_hull_meV_per_atom": 52, "magnetic_order": "none"}, "notes_on_the_results": {"notes": ["The free electrons' plasma energy is 3.90 eV (4.1 along a, 3.9 along b and 3.7 along c). The mean ε₁ first rises through zero at 4.35 eV, but with an ε₂ of 8.1 that is too damped to count as a plasmon. The lowest zero that is sharp, or has little loss, is the plasmon at 13.83 eV.", "Up to 8 eV, the mean ε₂ of the transitions between bands has a local peak of 9.8 at 5.6 eV. It is already over 1 at 0.3 eV, the lowest energy that is looked at, so no onset is given. A clear window, in which it stays under 1 just above the plasmon, is looked for only where the plasmon lies under 5 eV.", "At 633 nm, by axis, ε is −2.4 + 16i along a, −5.0 + 29i along b and 4.3 + 14i along c. Depending on the polarisation, it reflects 53% along a, 63% along b and 43% along c, a contrast of 20 points.", "Between 0.5 and 5 eV, a small sphere of it in water absorbs with its most prominent peak at 4.76 eV, where its cross-section for each volume is 56 μm² per μm³ and ε is −0.29 + 6.6i for the polarisation that absorbs most. The sphere's plasmon needs ε₁ near −3.5 and a small ε₂.", "From 1.81 eV to 3.02 eV, ε₁ is negative for one polarisation and positive for another, and that is the widest of several such stretches. But to count as hyperbolic it has to be larger in size than ε₂ in both, and no such range is 0.05 eV wide. Within that stretch it comes nearest at 2.08 eV, where ε is −3.0 + 16i along a, −8.5 + 30i along b and 4.5 + 17i along c."]}, "run_times": {"this_property": ["r²SCAN single point with independent-particle optics (8 atoms, 480 k-points, 240-point k-mesh for the optics, 116 bands, k·p interpolation between the k-points): 71 s on 4 vCPUs (AMD EPYC)."]}}